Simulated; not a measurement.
{"defect": "a vacancy of O", "passivant": "2 H", "place": "1.2 Å into the amorphous HfO₂ from interface 1, amorphous HfO₂ under amorphous SiO₂", "stack": "amorphous HfO₂ on amorphous SiO₂", "series": ["the passivants of one O vacancy (at O222, a vacancy of O) in a stack of amorphous HfO₂ on amorphous SiO₂, by the passivant", "2 H at the O vacancy of amorphous HfO₂ in a stack of amorphous HfO₂ on amorphous SiO₂, by its depth at interface 1, amorphous HfO₂ under amorphous SiO₂", "2 H, at the vacancy that O222 leaves in a stack of amorphous HfO₂ on amorphous SiO₂, and in stacks of the same bonding, by the share of Zr among Hf and Zr"], "model": "The clean cell has 225 atoms and is 11.0 × 11.0 Å in the plane. It repeats 12 Å of amorphous HfO₂ and 12 Å of amorphous SiO₂, with no vacuum. The periodic stack has 12 Å of amorphous HfO₂ and 12 Å of amorphous SiO₂, with two abrupt interfaces and no hydrogen. Both glasses were melted and quenched together, with walls to keep their cations from mixing, on the learned potential NEP89, and then annealed on the learned potential PET-MAD, while a restraint kept the layers from polarising along the normal. This one was chosen from 12 that r²SCAN relaxed, by their energies, gaps, built-in fields and odd coordinations. r²SCAN aged it by keeping whichever of 441 local disturbances lowered it, and relaxed its atoms and its period at a fixed area. It is one model of many possible local structures.", "method": "Plane-wave PAW DFT in our DFT code, with waves that fade out about a cutoff of 510 eV and end at 561, the one k-point (¼, ¼, ¼) and 0.01 eV of Gaussian smearing. The meta-GGA r²SCAN and the screened hybrid HSE06 each relaxed all the atoms, at a fixed lattice. The learned potential PET-MAD, which knows no charge, relaxed 34 starts of the bare defect and 156 with the passivant, and proposed their forms. Rough neutral single points, and then the relaxed states' orbitals, suggested which charges could be stable with the Fermi level between about -0.8 and 6.7 eV on HSE06's scale below. No charge past ±4 was tried, nor past ±2 in a cell that differs from the clean one only by an O atom or an added H. r²SCAN relaxed the likeliest forms, and any that were built by rule, with the charge +2, +1, 0, −1 or −2 when bare and +4, +3, +2, +1, 0 or −1 with the passivant. In each charge that the bare defect or the passivated one held, it also relaxed any new form among the lowest two that another learned potential found from those forms and 32 or more distortions. For the bare and the passivated defect that search had two rounds, whose starts and forms are counted together, repeats included. The second had more and other distortions, and handed up to twice as many forms to r²SCAN. The search also started again from lower forms that other searches of this cell had reached. After that, each cell was started from the other's stable states, with the passivant taken out or put in as ions. HSE06 relaxed the lowest of them, and further starts. Each charge's lowest state was then solved again with a free spin and a search for lower electronic states. A charge counts only if it stays at the defect, and its periodic images are removed by this study's own solution of Komsa and Pasquarello's model for layered dielectrics. The single points are only of the charges that HSE06 holds. So small a cell can't show a shallow level. A layer's band edges are calculated apart, in the same functional on a k-mesh, and lined up by the potential at its inner atoms. They are the bulk material's, and lack a thin layer's confinement, though a monolayer's are those of the lone sheet. A crystal's have r²SCAN's shift from spin–orbit coupling, which nothing else has, and a glass's lie in the tails of its bands. No energy has vibrations or temperature.", "known_errors": "Against 10 measured activation energies of H₂'s reaction with dangling bonds and of the H's loss, with zero-point terms, HSE06 was 0.35 eV off on average (16% of their size). That missed our marks, but beat predicting no change between like cases. The others' mean misses were: HISS 0.36 eV (17%), r²SCAN 0.39 eV (18%). At the Si and Ge of a channel, its barriers counted from H₂ in the gas were on average 0.33 eV too low (21%), and its energies to free an H atom 0.48 eV too high (18%). Some of the measured barriers count from H₂ dissolved in the oxide, which could move that first error by 0.1 eV (6%) either way. Those are all in Si, SiGe, SiC or SiO₂, and no other material's, passivant's or step's energy was checked. r²SCAN's anharmonic X–H stretches were on average 2.6% from 12 measured ones, some of them on free surfaces. That failed our check, as it did no better between like cases than predicting no change. Against 10 measured levels of dangling bonds at Si and SiC under SiO₂, HSE06 was 0.58 eV off on average (28% of the gap). That failed our check, as it did no better between like cases than predicting no change. On Si its +1/0 levels were on average 0.31 eV too low (28%), and its 0/−1 levels 0.13 eV too high (12%). On SiC those of a C adatom over a second-layer C, which may not be the measured centre, were 2.01 eV too high (62%). Against 46 measured levels of main-group defects in bulk crystals, placed in the middle of such stacks' channels, HSE06 gave a value for 43, and was 0.13 eV off on average (7% of the gap). That missed our marks, but beat predicting no change between like cases. Against 24 measured levels of transition metals placed likewise, HSE06 was 0.18 eV off on average (13% of the gap). That passed our check. Against 9 measured levels in insulators, which are less surely assigned, HSE06 gave a value for 7, and was 0.54 eV off on average (8% of the insulator's calculated gap), mostly too low. That missed our marks, but beat predicting no change between like cases. Against 36 measured valence offsets at insulators, HSE06 was 0.73 eV off on average (36% of their size), mostly too low. That missed our marks, but beat predicting no change between like cases. HSE06's isotropic hyperfine couplings were a median of 22% from 9 measured ones. That missed our marks, but beat predicting no change between like cases. This stack's HSE06 barrier for holes from amorphous HfO₂ into amorphous SiO₂, as a mean over its interfaces, is 0.37 eV (36%) under the median of 2 laboratories' measurements. A 4×4 k-mesh moved r²SCAN's formation energies of seven defects by up to 0.03 eV (about 1%) in a stack on Si that is 12 Å wide, and a Si vacancy's by 0.18 eV (about 5%) in one of 11 Å. The search for forms had one round unless the method says two, and it can miss a lower one, above all in a glass. After one round, a harder search put some charge over 0.1 eV lower in r²SCAN in 18 of 70 random defects, by 0.55 eV on average (19% of those formation energies) and up to 1.3. After two, a third round did so in 8 of 50 others, by 0.47 eV on average (23% of those formation energies) and up to 1.0. A state with fewer than two unpaired electrons had our DFT code's light search for lower electronic states, and its standard one lowered none of 180 such states. In 139 defects, VASP's r²SCAN levels on the same structures differed by 0.02 eV on average (0.8% of the first layer's HSE06 gap). In 73 cases drawn at random, a wider search from another seed found a passivated form over 0.1 eV lower in r²SCAN for 21, by up to 3.44 eV (74% of its binding energy). In 69 cases, VASP's r²SCAN binding energy on the same structures differed by 0.03 eV on average (0.5%).", "notes": ["In HSE06's charge +4 the passivant has left the vacancy's neighbours, and bonds only to O50 and O72. That charge's energies and levels are those of the open vacancy with the passivant beside it.", "In HSE06's charge +3 the passivant has left the vacancy's neighbours, and bonds only to O215 and O50. That charge's energies and levels are those of the open vacancy with the passivant beside it.", "The lone interstitial: In HSE06's charge +1 it brings the new bond O119–H226. In HSE06's charge −1 it brings the new bonds Hf1–H226, Hf23–H226 and Hf33–H226.", "Bare: In r²SCAN charge +2 lies 0.79 eV lower, by its relaxation alone, once the defect has moved to a site nearby, which isn't counted here.", "Bare: No vacancy was annealed. An ionic glass can close up around an ionised one, so charge +2 may reach lower forms, which would raise its levels. In two bulk cells of amorphous IGZO, anneals gained 0.5 to 0.9 eV, though much of that may have been the glass's own ageing.", "With the passivant: In r²SCAN charge +1 lies 0.33 eV lower, by its relaxation alone, once the defect has moved to a site nearby, which isn't counted here."], "conventions": "Edges, levels and orbitals count from each functional's own valence edge of amorphous HfO₂, where that layer comes nearest to the bare defect, though a lone interstitial inside that layer counts from the edge at its own place. A built-in field makes that edge vary with depth, which moves any energy that changes the charge. A binding energy is what it takes to remove the passivant, and a reaction energy is negative where passivation gives energy off. An energy at an edge or at mid-gap has the Fermi level there in amorphous HfO₂, and each defect in its lowest held charge. Atoms keep their numbers in the clean stack, added ones follow those, and z runs across the layers. Each near atom is at its periodic image nearest the defect, so a bond may cross the cell's edge. An IAO charge is an atom's charge in our DFT code's intrinsic atomic orbitals.", "band_edges_eV": {"HSE06": {"amorphous HfO₂": {"valence": 0.0, "conduction": 5.55}, "amorphous SiO₂": {"valence": -0.81, "conduction": 6.66}}, "HISS": {"amorphous HfO₂": {"valence": 0.0, "conduction": 6.36}, "amorphous SiO₂": {"valence": -0.92, "conduction": 7.62}}, "TASK": {"amorphous HfO₂": {"valence": 0.0, "conduction": 5.32}, "amorphous SiO₂": {"valence": -0.83, "conduction": 7.67}}, "r²SCAN": {"amorphous HfO₂": {"valence": 0.0, "conduction": 4.44}, "amorphous SiO₂": {"valence": -0.73, "conduction": 5.63}}}, "binding_energy_eV": {"against 2 free H atoms": {"with both in charge +2": {"HSE06": 4.89, "HISS": 5.01, "r²SCAN": 5.14}, "with both in charge +1": {"HSE06": 4.26, "HISS": 4.27, "r²SCAN": 4.49}, "with both in charge 0": {"HSE06": 5.96, "HISS": 6.01, "r²SCAN": 6.19}, "at the valence edge": {"HSE06": 10.56, "HISS": 11.64, "r²SCAN": 9.15}, "at mid-gap": {"HSE06": 5.0, "HISS": 5.29, "r²SCAN": 5.14}, "at the conduction edge": {"HSE06": 5.96, "HISS": 6.01, "r²SCAN": 6.19}}, "against 2 separate atoms of interstitial H, as found at one place 3.8 Å into the amorphous HfO₂": {"at the valence edge, where HSE06 gives that the charge +1": {"HSE06": -1.09, "r²SCAN": -1.0}, "at mid-gap, where HSE06 gives that the charge +1": {"HSE06": -1.09}, "at the conduction edge, where HSE06 gives that the charge −1": {"HSE06": -1.02, "r²SCAN": -0.39}}}, "reaction_energy_at_mid-gap_eV": {"exchanging atoms with H₂ molecules": {"HISS": -0.76}}, "effect on the gap of amorphous HfO₂": {"bare, it has a deep level in the gap; with the passivant, it has a deep level in the gap, but in charge +4 the passivant has left the vacancy": ["HSE06", "HISS", "TASK", "r²SCAN"]}, "lowest_held_charges_as_the_Fermi_level_rises_through_that_gap": {"bare": {"HSE06": ["+2", "0"], "HISS": ["+2", "0"], "TASK": ["+2", "0"], "r²SCAN": ["+2", "0"]}, "passivated": {"HSE06": ["+4", "+2", "0"], "HISS": ["+4", "+2", "0"], "TASK": ["+4", "+2", "0"], "r²SCAN": ["+4", "+2", "0"]}}, "charge_transition_levels_eV": {"bare": {"+2/+1, which are never the lowest together in HSE06": {"HSE06": 3.97, "HISS": 4.49, "TASK": 3.62, "r²SCAN": 3.05}, "+2/0": {"HSE06": 3.84, "HISS": 4.39, "TASK": 3.49, "r²SCAN": 3.01}, "+1/0, which are never the lowest together in HSE06": {"HSE06": 3.7, "HISS": 4.3, "TASK": 3.35, "r²SCAN": 2.97}}, "passivated": {"+4/+3, which are never the lowest together in HSE06": {"HSE06": 4.12, "HISS": 4.63, "TASK": 3.84, "r²SCAN": 3.33}, "+4/+2": {"HSE06": 2.84, "HISS": 3.32, "TASK": 2.31, "r²SCAN": 2.01}, "+3/+2, which are never the lowest together in HSE06": {"HSE06": 1.55, "HISS": 2.01, "TASK": 0.79, "r²SCAN": 0.69}, "+2/+1, which are never the lowest together in HSE06": {"HSE06": 4.6, "HISS": 5.23, "TASK": 3.81, "r²SCAN": 3.7}, "+2/0": {"HSE06": 3.3, "HISS": 3.9, "TASK": 2.67, "r²SCAN": 2.48}, "+1/0, which are never the lowest together in HSE06": {"HSE06": 2.0, "HISS": 2.56, "TASK": 1.53, "r²SCAN": 1.27}}}, "agreement_of_the_functionals": {"spread_of_the_binding_energy_at_mid-gap": "0.29 eV, or 6% of HSE06's binding energy", "all_give_the_reaction_with_the_elements_one_sign": true}, "bare_at_mid-gap_in_HSE06": [{"charge": "+2", "net_spin_moment_mu_B": 0, "atoms": [{"atom": "Hf24", "bonds_angstrom": {"O72": 1.946, "O191": 2.018, "O162": 2.038, "O195": 2.071, "O80": 2.075}, "iao_charge": 1.65, "iao_charge_in_the_clean_stack": 1.61}, {"atom": "Hf40", "bonds_angstrom": {"O46": 1.954, "O207": 2.05, "O114": 2.058, "O198": 2.083, "O209": 2.088}, "iao_charge": 1.69, "iao_charge_in_the_clean_stack": 1.68}, {"atom": "Hf20", "bonds_angstrom": {"O50": 2.0, "O195": 2.068, "O91": 2.097, "O106": 2.138, "O69": 2.152, "O109": 2.165}, "iao_charge": 1.53, "iao_charge_in_the_clean_stack": 1.57}, {"atom": "Hf3", "bonds_angstrom": {"O78": 1.927, "O80": 1.997, "O120": 2.005, "O79": 2.024, "O109": 2.162}, "iao_charge": 1.51, "iao_charge_in_the_clean_stack": 1.56}, {"atom": "O114", "bonds_angstrom": {"Hf40": 2.058, "Hf36": 2.079, "Hf25": 2.21}, "bond_angles_degrees": [102.7, 106.7, 109.1], "iao_charge": -0.8, "iao_charge_in_the_clean_stack": -0.81}, {"atom": "Hf10", "bonds_angstrom": {"O179": 1.921, "O177": 2.014, "O215": 2.021, "O91": 2.035, "O195": 2.404}, "iao_charge": 1.62, "iao_charge_in_the_clean_stack": 1.6}, {"atom": "O220", "bonds_angstrom": {"Hf17": 2.006, "Hf8": 2.126, "Hf25": 2.14}, "bond_angles_degrees": [105.1, 120.3, 122.4], "iao_charge": -0.78, "iao_charge_in_the_clean_stack": -0.79}, {"atom": "Hf17", "bonds_angstrom": {"O194": 1.95, "O220": 2.006, "O219": 2.034, "O56": 2.055, "O211": 2.099}, "iao_charge": 1.57, "iao_charge_in_the_clean_stack": 1.56}], "distances_across_the_defect_angstrom": {"Hf24–Hf20": 3.66, "Hf24–Hf40": 4.73, "Hf40–Hf20": 4.83}, "new_bonds_angstrom": {"Hf14–O171": 2.52, "Hf40–O209": 2.09}, "broken_bonds_angstrom": {"Hf3–O114": 3.24, "Hf10–O220": 3.05, "Hf17–O78": 3.15, "Hf28–O89": 2.86, "Hf33–O195": 3.01, "Hf40–O50": 3.15}, "largest_move_of_a_host_atom_angstrom": {"within 5 Å": 1.16, "beyond": 0.82}, "included_correction_for_periodic_images_eV": 0.14}], "passivated_in_HSE06": [{"charge": "+4", "net_spin_moment_mu_B": 0, "atoms": [{"atom": "H226", "bonds_angstrom": {"O50": 0.969}, "iao_charge": 0.39}, {"atom": "H227", "bonds_angstrom": {"O72": 0.982}, "iao_charge": 0.42}, {"atom": "Hf24", "bonds_angstrom": {"O80": 1.98, "O191": 2.012, "O162": 2.061, "O72": 2.129, "O195": 2.186, "O161": 2.414}, "iao_charge": 1.66, "iao_charge_in_the_clean_stack": 1.61}, {"atom": "Hf40", "bonds_angstrom": {"O46": 1.985, "O114": 2.05, "O207": 2.081, "O209": 2.123, "O198": 2.124, "O50": 2.538}, "iao_charge": 1.7, "iao_charge_in_the_clean_stack": 1.68}, {"atom": "Hf20", "bonds_angstrom": {"O106": 2.017, "O69": 2.115, "O195": 2.128, "O91": 2.153, "O80": 2.176, "O109": 2.195, "O50": 2.462}, "iao_charge": 1.58, "iao_charge_in_the_clean_stack": 1.57}, {"atom": "Hf1", "bonds_angstrom": {"O210": 1.926, "O224": 1.979, "O215": 2.095, "O47": 2.097, "O43": 2.103}, "iao_charge": 1.61, "iao_charge_in_the_clean_stack": 1.58}, {"atom": "O79", "bonds_angstrom": {"Hf3": 2.03, "Hf35": 2.113, "Hf6": 2.147}, "bond_angles_degrees": [102.6, 106.7, 116.5], "iao_charge": -0.77, "iao_charge_in_the_clean_stack": -0.74}, {"atom": "Hf3", "bonds_angstrom": {"O78": 1.919, "O79": 2.03, "O80": 2.064, "O109": 2.079, "O120": 2.118}, "iao_charge": 1.54, "iao_charge_in_the_clean_stack": 1.56}], "distances_across_the_defect_angstrom": {"Hf24–Hf20": 3.38, "Hf40–Hf20": 4.66, "Hf24–Hf40": 5.0}, "new_bonds_angstrom": {"Hf6–O79": 2.15, "Hf14–O171": 2.38, "Hf20–O80": 2.18, "Hf24–O161": 2.41, "Hf35–O120": 2.42, "Hf39–O105": 2.44, "Hf40–O209": 2.12, "O50–H226": 0.97, "O72–H227": 0.98}, "broken_bonds_angstrom": {"Hf1–O79": 3.14, "Hf3–O114": 2.89, "Hf6–O80": 3.47, "Hf9–O204": 3.08, "Hf11–O69": 3.17, "Hf12–O194": 2.96, "Hf17–O78": 3.34, "Hf28–O89": 3.12, "Hf35–O43": 3.14}, "largest_move_of_a_host_atom_angstrom": {"within 5 Å": 1.4, "beyond": 0.88}, "included_correction_for_periodic_images_eV": 0.74, "near_atoms_angstrom": {"H226": [0.44, 1.86, -0.18], "O50": [-0.07, 1.78, -1.0], "O80": [-0.4, -1.29, -1.56], "Hf24": [0.44, -2.29, -0.07], "O162": [-1.31, -1.75, 0.87], "H227": [1.35, -0.7, 2.11], "Hf20": [1.06, 0.09, -2.38], "O72": [1.53, -1.51, 1.59], "O114": [-2.59, 0.35, -0.8], "O46": [-0.68, 2.18, 1.7], "O195": [2.01, -1.53, -1.39], "Hf40": [-2.18, 1.94, 0.42], "O91": [2.86, 0.79, -1.42], "O49": [0.91, 0.77, 3.2], "O207": [-3.21, 0.72, 1.75], "O109": [-0.7, 0.02, -3.7], "Si125": [0.21, 2.25, 3.04], "Hf3": [-1.92, -1.48, -2.94], "Hf36": [-3.68, -0.95, 0.35], "O69": [1.6, 1.95, -3.24], "O191": [-0.26, -4.15, -0.36], "Hf10": [4.08, -0.81, -1.08], "O161": [2.43, -3.53, 0.5], "O179": [4.05, -1.41, 0.8], "O198": [-3.12, 2.77, -1.3], "O106": [1.76, -0.94, -3.97], "O210": [-3.94, -2.56, -0.73], "O78": [-3.66, -0.69, -3.09], "O79": [-2.05, -3.49, -2.71], "O209": [-3.66, 3.34, 1.01], "Hf6": [-0.19, -4.57, -2.68], "O215": [4.31, -2.71, -1.85], "O120": [-1.78, -2.21, -4.92], "Hf1": [-4.97, -3.9, -1.66], "O43": [-3.79, 5.36, -1.75], "Hf35": [-2.99, -4.24, -4.44], "O224": [-4.8, -3.8, -3.63], "O47": [4.86, -5.34, -0.69]}}, {"charge": "+3", "net_spin_moment_mu_B": 1, "atoms": [{"atom": "H226", "bonds_angstrom": {"O215": 0.996}, "iao_charge": 0.36}, {"atom": "H227", "bonds_angstrom": {"O50": 0.97}, "iao_charge": 0.39}, {"atom": "Hf24", "bonds_angstrom": {"O72": 1.924, "O162": 1.976, "O80": 2.001, "O191": 2.113}, "bond_angles_degrees": [84.0, 101.1, 102.5, 102.8, 113.4, 142.0], "iao_charge": 1.44, "iao_charge_in_the_clean_stack": 1.61}, {"atom": "Hf40", "bonds_angstrom": {"O46": 1.969, "O198": 2.109, "O114": 2.115, "O207": 2.123, "O209": 2.134, "O50": 2.333}, "iao_charge": 1.69, "iao_charge_in_the_clean_stack": 1.68}, {"atom": "Hf20", "bonds_angstrom": {"O106": 2.093, "O195": 2.116, "O69": 2.183, "O80": 2.187, "O91": 2.224, "O109": 2.249, "O50": 2.569}, "iao_charge": 1.45, "iao_charge_in_the_clean_stack": 1.57}, {"atom": "Hf6", "bonds_angstrom": {"O107": 2.024, "O119": 2.112, "O98": 2.119, "O79": 2.173, "O171": 2.215, "O77": 2.289, "O191": 2.304}, "iao_charge": 1.59, "iao_charge_in_the_clean_stack": 1.6}, {"atom": "O80", "bonds_angstrom": {"Hf24": 2.001, "Hf3": 2.054, "Hf20": 2.187}, "bond_angles_degrees": [104.6, 111.7, 131.0], "iao_charge": -0.76, "iao_charge_in_the_clean_stack": -0.8}, {"atom": "Hf9", "bonds_angstrom": {"O184": 2.03, "O160": 2.056, "O56": 2.093, "O163": 2.103, "O113": 2.112, "O100": 2.626, "O64": 2.747}, "iao_charge": 1.61, "iao_charge_in_the_clean_stack": 1.58}], "distances_across_the_defect_angstrom": {"Hf24–Hf20": 3.32, "Hf24–Hf40": 4.48, "Hf40–Hf20": 4.51}, "new_bonds_angstrom": {"Hf3–O210": 2.34, "Hf6–O79": 2.17, "Hf9–O64": 2.75, "Hf9–O100": 2.63, "Hf14–O171": 2.3, "Hf20–O80": 2.19, "Hf35–O120": 2.28, "Hf39–O105": 2.46, "Hf40–O209": 2.13, "O50–H227": 0.97, "O215–H226": 1.0}, "broken_bonds_angstrom": {"Hf6–O80": 3.04, "Hf9–O204": 3.16, "Hf11–O69": 3.17, "Hf12–O194": 3.03, "Hf17–O78": 3.07, "Hf24–O195": 3.01, "Hf28–O89": 3.1, "Hf33–O215": 3.01, "Hf35–O43": 3.25}, "largest_move_of_a_host_atom_angstrom": {"within 5 Å": 1.18, "beyond": 0.65}, "hirshfeld_spins": {"Hf24": 0.41, "Hf20": 0.28}, "hyperfine_couplings_MHz": [{"atom": "Hf24", "isotope": "Hf-177", "isotropic": 351.8, "principal_values": [337.3, 343.4, 374.6]}, {"atom": "Hf20", "isotope": "Hf-177", "isotropic": 79.1, "principal_values": [68.4, 73.2, 95.5]}, {"atom": "O80", "isotope": "O-17", "isotropic": -13.6, "principal_values": [-27.8, -6.5, -6.4]}, {"atom": "O50", "isotope": "O-17", "isotropic": -20.4, "principal_values": [-26.5, -17.7, -17.1]}], "localised_orbitals": [{"eV": 2.94, "spin": "up", "filling": 1.0, "share_on_the_near_atoms": 0.86, "largest_shares": {"Hf24": 0.33, "Hf20": 0.2, "O80": 0.1, "H227": 0.09}}, {"eV": 4.93, "spin": "down", "filling": 0.0, "share_on_the_near_atoms": 0.65, "largest_shares": {"Hf24": 0.19, "Hf20": 0.16, "H227": 0.06, "O80": 0.06}}, {"eV": 5.4, "spin": "up", "filling": 0.0, "share_on_the_near_atoms": 0.48, "largest_shares": {"Hf40": 0.19, "Hf23": 0.04, "Hf24": 0.04, "Hf1": 0.03}}], "included_correction_for_periodic_images_eV": 0.27}, {"charge": "+2", "net_spin_moment_mu_B": 0, "atoms": [{"atom": "H226", "bonds_angstrom": {"O215": 1.001}, "iao_charge": 0.36}, {"atom": "H227", "bonds_angstrom": {"Hf24": 1.944, "Hf20": 2.029}, "bond_angles_degrees": [106.7], "iao_charge": -0.28}, {"atom": "Hf24", "bonds_angstrom": {"O72": 1.941, "H227": 1.944, "O162": 1.993, "O80": 1.999, "O191": 2.123, "O195": 2.632}, "iao_charge": 1.57, "iao_charge_in_the_clean_stack": 1.61}, {"atom": "Hf40", "bonds_angstrom": {"O46": 1.978, "O50": 2.079, "O198": 2.125, "O114": 2.152, "O209": 2.269, "O207": 2.28}, "iao_charge": 1.71, "iao_charge_in_the_clean_stack": 1.68}, {"atom": "Hf20", "bonds_angstrom": {"H227": 2.029, "O106": 2.168, "O69": 2.176, "O80": 2.177, "O91": 2.189, "O195": 2.196, "O50": 2.323, "O109": 2.326}, "iao_charge": 1.52, "iao_charge_in_the_clean_stack": 1.57}, {"atom": "Hf6", "bonds_angstrom": {"O107": 2.035, "O119": 2.081, "O98": 2.122, "O171": 2.201, "O79": 2.205, "O77": 2.255, "O191": 2.328}, "iao_charge": 1.59, "iao_charge_in_the_clean_stack": 1.6}, {"atom": "O80", "bonds_angstrom": {"Hf24": 1.999, "Hf3": 2.029, "Hf20": 2.177}, "bond_angles_degrees": [99.5, 113.9, 135.3], "iao_charge": -0.75, "iao_charge_in_the_clean_stack": -0.8}, {"atom": "Hf9", "bonds_angstrom": {"O184": 2.035, "O160": 2.061, "O56": 2.092, "O163": 2.112, "O113": 2.127, "O100": 2.54, "O64": 2.67}, "iao_charge": 1.6, "iao_charge_in_the_clean_stack": 1.58}], "distances_across_the_defect_angstrom": {"Hf24–Hf20": 3.19, "Hf40–Hf20": 4.03, "Hf24–Hf40": 4.38}, "new_bonds_angstrom": {"Hf3–O210": 2.45, "Hf6–O79": 2.2, "Hf9–O64": 2.67, "Hf9–O100": 2.54, "Hf14–O171": 2.33, "Hf20–O80": 2.18, "Hf20–H227": 2.03, "Hf24–H227": 1.94, "Hf35–O120": 2.26, "Hf39–O105": 2.48, "Hf40–O209": 2.27, "O215–H226": 1.0}, "broken_bonds_angstrom": {"Hf6–O80": 3.13, "Hf9–O204": 3.21, "Hf11–O69": 3.2, "Hf12–O194": 2.99, "Hf17–O78": 3.07, "Hf28–O89": 3.08, "Hf35–O43": 3.22}, "largest_move_of_a_host_atom_angstrom": {"within 5 Å": 1.17, "beyond": 0.86}, "localised_orbitals": [{"eV": -0.3, "spin": "both", "filling": 1.0, "share_on_the_near_atoms": 0.64, "largest_shares": {"H227": 0.32, "O80": 0.08, "O50": 0.08, "O97": 0.07}}], "included_correction_for_periodic_images_eV": 0.13}, {"charge": "+1", "net_spin_moment_mu_B": 1, "atoms": [{"atom": "H226", "bonds_angstrom": {"H227": 0.772, "Hf24": 2.258}, "bond_angles_degrees": [88.6], "iao_charge": -0.04}, {"atom": "H227", "bonds_angstrom": {"H226": 0.772}, "iao_charge": 0.09}, {"atom": "Hf24", "bonds_angstrom": {"O72": 1.97, "O191": 2.067, "O162": 2.085, "O80": 2.107, "O195": 2.21, "H226": 2.258}, "iao_charge": 1.42, "iao_charge_in_the_clean_stack": 1.61}, {"atom": "Hf40", "bonds_angstrom": {"O46": 1.972, "O207": 2.041, "O198": 2.097, "O50": 2.124, "O209": 2.188, "O114": 2.822}, "iao_charge": 1.69, "iao_charge_in_the_clean_stack": 1.68}, {"atom": "Hf20", "bonds_angstrom": {"O106": 2.102, "O69": 2.106, "O195": 2.124, "O91": 2.132, "O109": 2.162, "O50": 2.407}, "iao_charge": 1.39, "iao_charge_in_the_clean_stack": 1.57}, {"atom": "Hf2", "bonds_angstrom": {"O97": 2.013, "O103": 2.03, "O108": 2.055, "O89": 2.114, "O120": 2.135, "O211": 2.18}, "iao_charge": 1.53, "iao_charge_in_the_clean_stack": 1.54}, {"atom": "O105", "bonds_angstrom": {"Hf31": 2.057, "Hf39": 2.17, "Hf29": 2.226}, "bond_angles_degrees": [106.4, 111.2, 142.2], "iao_charge": -0.79, "iao_charge_in_the_clean_stack": -0.77}, {"atom": "Hf11", "bonds_angstrom": {"O181": 2.018, "O84": 2.047, "O194": 2.104, "O163": 2.141, "O65": 2.186, "O204": 2.188}, "iao_charge": 1.6, "iao_charge_in_the_clean_stack": 1.6}], "distances_across_the_defect_angstrom": {"Hf24–Hf20": 3.25, "Hf40–Hf20": 4.27, "Hf24–Hf40": 4.53}, "new_bonds_angstrom": {"Hf9–O100": 2.79, "Hf14–O171": 2.49, "Hf24–H226": 2.26, "Hf39–O105": 2.17, "Hf40–O209": 2.19, "O44–Si136": 1.89, "H226–H227": 0.77}, "broken_bonds_angstrom": {"Hf2–O105": 2.87, "Hf11–O69": 3.0, "Hf28–O89": 3.28}, "largest_move_of_a_host_atom_angstrom": {"within 5 Å": 0.87, "beyond": 0.69}, "hirshfeld_spins": {"Hf20": 0.34, "Hf24": 0.31}, "hyperfine_couplings_MHz": [{"atom": "Hf20", "isotope": "Hf-177", "isotropic": 196.1, "principal_values": [177.7, 186.4, 224.2]}, {"atom": "Hf24", "isotope": "Hf-177", "isotropic": 126.5, "principal_values": [109.8, 114.5, 155.3]}, {"atom": "H227", "isotope": "H-1", "isotropic": 108.3, "principal_values": [105.0, 106.7, 113.1]}, {"atom": "H226", "isotope": "H-1", "isotropic": -29.3, "principal_values": [-44.0, -38.9, -4.9]}], "localised_orbitals": [{"eV": 2.97, "spin": "up", "filling": 1.0, "share_on_the_near_atoms": 0.9, "largest_shares": {"Hf20": 0.26, "Hf24": 0.21, "H226": 0.14, "O80": 0.06}}, {"eV": 5.08, "spin": "down", "filling": 0.0, "share_on_the_near_atoms": 0.78, "largest_shares": {"Hf20": 0.19, "Hf24": 0.16, "H226": 0.1, "Hf40": 0.08}}, {"eV": 5.46, "spin": "up", "filling": 0.0, "share_on_the_near_atoms": 0.65, "largest_shares": {"Hf40": 0.37}}, {"eV": 5.53, "spin": "down", "filling": 0.0, "share_on_the_near_atoms": 0.45, "largest_shares": {"Hf40": 0.21, "Hf6": 0.05, "Hf36": 0.04, "Hf24": 0.04}}], "included_correction_for_periodic_images_eV": 0.06}, {"charge": "0", "net_spin_moment_mu_B": 0, "atoms": [{"atom": "H226", "bonds_angstrom": {"Hf24": 1.923, "Hf20": 1.969}, "bond_angles_degrees": [111.6], "iao_charge": -0.24}, {"atom": "H227", "bonds_angstrom": {"Hf40": 1.963, "Hf24": 2.002}, "bond_angles_degrees": [149.9], "iao_charge": -0.3}, {"atom": "Hf24", "bonds_angstrom": {"H226": 1.923, "O72": 1.95, "O80": 1.986, "H227": 2.002, "O162": 2.068, "O191": 2.242}, "iao_charge": 1.48, "iao_charge_in_the_clean_stack": 1.61}, {"atom": "Hf40", "bonds_angstrom": {"H227": 1.963, "O46": 1.987, "O50": 2.096, "O207": 2.179, "O198": 2.224, "O114": 2.346, "O209": 2.354}, "iao_charge": 1.59, "iao_charge_in_the_clean_stack": 1.68}, {"atom": "Hf20", "bonds_angstrom": {"H226": 1.969, "O195": 2.106, "O91": 2.139, "O80": 2.147, "O69": 2.169, "O106": 2.272, "O50": 2.315, "O109": 2.382}, "iao_charge": 1.49, "iao_charge_in_the_clean_stack": 1.57}, {"atom": "Hf1", "bonds_angstrom": {"O210": 1.92, "O224": 1.997, "O47": 2.041, "O215": 2.046, "O43": 2.152}, "iao_charge": 1.58, "iao_charge_in_the_clean_stack": 1.58}, {"atom": "O79", "bonds_angstrom": {"Hf3": 2.036, "Hf35": 2.093, "Hf6": 2.238}, "bond_angles_degrees": [102.5, 106.5, 116.6], "iao_charge": -0.78, "iao_charge_in_the_clean_stack": -0.74}, {"atom": "Hf6", "bonds_angstrom": {"O107": 2.05, "O119": 2.133, "O98": 2.14, "O77": 2.161, "O171": 2.228, "O79": 2.238, "O191": 2.317}, "iao_charge": 1.61, "iao_charge_in_the_clean_stack": 1.6}], "distances_across_the_defect_angstrom": {"Hf24–Hf20": 3.22, "Hf24–Hf40": 3.83, "Hf40–Hf20": 4.01}, "new_bonds_angstrom": {"Hf6–O79": 2.24, "Hf8–O71": 2.82, "Hf9–O64": 2.58, "Hf9–O100": 2.46, "Hf14–O171": 2.44, "Hf20–O80": 2.15, "Hf20–H226": 1.97, "Hf24–H226": 1.92, "Hf24–H227": 2.0, "Hf35–O120": 2.32, "Hf39–O105": 2.4, "Hf40–O209": 2.35, "Hf40–H227": 1.96, "O44–Si136": 1.97}, "broken_bonds_angstrom": {"Hf1–O79": 3.16, "Hf6–O80": 3.24, "Hf9–O204": 3.18, "Hf11–O69": 3.08, "Hf17–O78": 3.15, "Hf24–O195": 2.94, "Hf28–O89": 3.11, "Hf35–O43": 3.17}, "largest_move_of_a_host_atom_angstrom": {"within 5 Å": 1.31, "beyond": 0.89}, "localised_orbitals": [{"eV": -0.22, "spin": "both", "filling": 1.0, "share_on_the_near_atoms": 0.6, "largest_shares": {"H227": 0.18, "O50": 0.1, "O207": 0.06, "H226": 0.06}}, {"eV": 0.69, "spin": "both", "filling": 1.0, "share_on_the_near_atoms": 0.9, "largest_shares": {"H226": 0.34, "H227": 0.19, "Hf24": 0.06}}], "included_correction_for_periodic_images_eV": 0.0}], "hydrogen's_vibrations_in_r²SCAN": {"charge": "+4", "stretches_with_only_that_bond's_atoms_moving_per_cm": [{"bond": "O72–H227", "length_angstrom": 0.985, "with_H": {"harmonic": 3343, "anharmonic_fundamental": 3036}, "with_D": {"harmonic": 2434, "anharmonic_fundamental": 2274}}], "harmonic_modes_of_its_H_with_all_other_atoms_held_per_cm": [667, 729, 832, 1055, 3238, 3555], "their_zero_point_energy_eV": {"H": 0.625, "D": 0.442}}, "higher_forms_with_the_passivant": {"charge +4": {"r²SCAN": [{"eV_higher": 0.66, "net_spin_moment_mu_B": 0, "new_bonds_angstrom": {"Hf14–O171": 2.5, "Hf39–O105": 2.58, "Hf40–O209": 2.08, "O50–H226": 0.97, "O72–H227": 0.98}, "broken_bonds_angstrom": {"Hf3–O114": 3.18, "Hf10–O220": 2.96, "Hf17–O78": 3.12, "Hf28–O89": 3.03, "Hf33–O195": 3.13, "Hf40–O50": 2.92}}, {"eV_higher": 0.7, "net_spin_moment_mu_B": 0, "new_bonds_angstrom": {"Hf14–O171": 2.53, "Hf39–O105": 2.59, "Hf40–O209": 2.09, "O50–H227": 0.97, "O215–H226": 1.01}, "broken_bonds_angstrom": {"Hf3–O114": 3.09, "Hf17–O78": 3.04, "Hf28–O89": 3.04, "Hf33–O195": 3.06, "Hf35–O43": 3.1, "Hf40–O50": 2.86}}, {"eV_higher": 0.83, "net_spin_moment_mu_B": 0, "new_bonds_angstrom": {"Hf14–O171": 2.5, "Hf39–O105": 2.59, "Hf40–O209": 2.09, "O50–H227": 0.97, "O161–H226": 1.01}, "broken_bonds_angstrom": {"Hf3–O114": 3.15, "Hf17–O78": 3.09, "Hf28–O89": 3.03, "Hf33–O195": 3.04, "Hf35–O43": 2.98, "Hf40–O50": 2.93}}]}, "charge +3": {"r²SCAN": [{"eV_higher": 0.22, "net_spin_moment_mu_B": 1, "new_bonds_angstrom": {"Hf3–O210": 2.59, "Hf6–O79": 2.14, "Hf9–O64": 2.75, "Hf9–O100": 2.63, "Hf12–O74": 2.79, "Hf14–O171": 2.32, "Hf20–O80": 2.16, "Hf35–O120": 2.31, "Hf39–O105": 2.41, "Hf40–O209": 2.14, "O50–H227": 0.97, "O161–H226": 1.03}, "broken_bonds_angstrom": {"Hf1–O79": 2.94, "Hf6–O80": 3.13, "Hf9–O204": 3.18, "Hf11–O69": 3.21, "Hf12–O194": 3.08, "Hf17–O78": 3.08, "Hf28–O89": 3.09, "Hf35–O43": 3.19}}, {"eV_higher": 0.37, "net_spin_moment_mu_B": 1, "new_bonds_angstrom": {"Hf14–O171": 2.48, "Hf39–O105": 2.45, "Hf40–O209": 2.14, "O50–H227": 0.97, "O161–H226": 1.01}, "broken_bonds_angstrom": {"Hf3–O114": 2.92, "Hf11–O69": 2.9, "Hf17–O78": 3.02, "Hf28–O89": 3.1, "Hf35–O43": 2.99}}, {"eV_higher": 0.9, "net_spin_moment_mu_B": 1, "new_bonds_angstrom": {"Hf14–O171": 2.46, "Hf39–O105": 2.65, "Hf40–O209": 2.11, "O50–H227": 0.97, "O215–H226": 1.01}, "broken_bonds_angstrom": {"Hf3–O114": 3.1, "Hf17–O78": 3.07, "Hf28–O89": 2.98, "Hf33–O195": 3.02, "Hf35–O43": 3.05}}, {"eV_higher": 0.93, "net_spin_moment_mu_B": 1, "new_bonds_angstrom": {"Hf14–O171": 2.46, "Hf39–O105": 2.65, "Hf40–O209": 2.09, "O50–H227": 0.97, "O161–H226": 1.0}, "broken_bonds_angstrom": {"Hf3–O114": 3.19, "Hf17–O78": 3.15, "Hf28–O89": 2.97, "Hf33–O195": 3.04, "Hf35–O43": 2.93, "Hf40–O50": 2.94}}]}, "charge +2": {"HSE06": [{"eV_higher": 0.12, "net_spin_moment_mu_B": 0, "new_bonds_angstrom": {"Hf20–H227": 2.24, "Hf24–H227": 2.02, "Hf39–O105": 2.72, "Hf40–H227": 2.17, "O215–H226": 1.01}, "broken_bonds_angstrom": {"Hf28–O89": 2.94, "Hf35–O43": 2.95}}], "r²SCAN": [{"eV_higher": 0.12, "net_spin_moment_mu_B": 0, "new_bonds_angstrom": {"Hf20–H227": 2.24, "Hf24–H227": 2.02, "Hf40–H227": 2.16, "O215–H226": 1.01}, "broken_bonds_angstrom": {"Hf28–O89": 2.92, "Hf35–O43": 2.96}}, {"eV_higher": 0.16, "net_spin_moment_mu_B": 0, "new_bonds_angstrom": {"Hf3–O210": 2.48, "Hf6–O79": 2.15, "Hf9–O64": 2.65, "Hf9–O100": 2.53, "Hf12–O74": 2.79, "Hf14–O171": 2.33, "Hf20–O80": 2.16, "Hf20–H227": 2.03, "Hf24–H227": 1.94, "Hf35–O120": 2.28, "Hf39–O105": 2.42, "Hf40–O209": 2.27, "O161–H226": 1.02}, "broken_bonds_angstrom": {"Hf1–O79": 2.96, "Hf6–O80": 3.16, "Hf9–O204": 3.22, "Hf11–O69": 3.2, "Hf12–O194": 3.07, "Hf17–O78": 3.05, "Hf28–O89": 3.08, "Hf35–O43": 3.17}}, {"eV_higher": 0.22, "net_spin_moment_mu_B": 0, "new_bonds_angstrom": {"Hf20–H227": 2.24, "Hf24–H227": 2.01, "Hf40–H227": 2.17, "O161–H226": 1.01}, "broken_bonds_angstrom": {"Hf28–O89": 2.9}}, {"eV_higher": 0.32, "net_spin_moment_mu_B": 0, "new_bonds_angstrom": {"Hf3–O210": 2.56, "Hf6–O79": 2.16, "Hf9–O64": 2.62, "Hf9–O100": 2.54, "Hf12–O74": 2.72, "Hf14–O171": 2.33, "Hf20–O80": 2.13, "Hf20–H227": 2.01, "Hf24–H227": 1.95, "Hf35–O120": 2.29, "Hf39–O105": 2.43, "Hf40–O209": 2.23, "O195–H226": 0.99}, "broken_bonds_angstrom": {"Hf1–O79": 3.04, "Hf6–O80": 3.22, "Hf9–O204": 3.25, "Hf11–O69": 3.26, "Hf12–O194": 3.19, "Hf17–O78": 3.09, "Hf28–O89": 3.08, "Hf35–O43": 3.15}}, {"eV_higher": 0.38, "net_spin_moment_mu_B": 0, "new_bonds_angstrom": {"Hf20–H227": 2.23, "Hf23–O71": 2.32, "Hf24–H227": 2.01, "Hf40–H227": 2.17, "O77–H226": 0.98}, "broken_bonds_angstrom": {"Hf28–O89": 2.86}}, {"net_spin_moment_mu_B": 0, "new_bonds_angstrom": {"Hf8–O71": 2.75, "Hf9–O100": 2.77, "Hf14–O171": 2.46, "Hf24–H226": 2.37, "Hf35–O120": 2.71, "Hf39–O105": 2.5, "Hf40–O209": 2.18, "O44–Si136": 1.93, "H226–H227": 0.76}, "broken_bonds_angstrom": {"Hf28–O89": 3.07, "Hf33–O195": 2.84}}, {"eV_higher": 0.7, "net_spin_moment_mu_B": 0, "new_bonds_angstrom": {"Hf6–H227": 2.29, "Hf20–H226": 2.29, "Hf24–H226": 2.0, "Hf40–H226": 2.15, "O80–H227": 1.0}}, {"eV_higher": 0.8, "net_spin_moment_mu_B": 0, "new_bonds_angstrom": {"Hf20–H227": 2.24, "Hf24–H227": 2.02, "Hf33–H226": 2.33, "Hf39–O105": 2.66, "Hf40–H227": 2.21, "O195–H226": 1.0}, "broken_bonds_angstrom": {"Hf28–O89": 2.96}}, {"eV_higher": 0.89, "net_spin_moment_mu_B": 0, "new_bonds_angstrom": {"Hf8–O71": 2.46, "Hf19–O76": 2.6, "Hf24–H227": 2.05, "Hf40–O209": 2.19, "Hf40–H227": 2.16, "O44–Si136": 1.94, "O50–H226": 0.98}, "broken_bonds_angstrom": {"Hf28–O89": 2.89, "Hf35–O43": 2.96}}, {"eV_higher": 2.63, "net_spin_moment_mu_B": 0, "new_bonds_angstrom": {"O46–H226": 1.01, "O72–H227": 0.97}}, {"eV_higher": 3.13, "net_spin_moment_mu_B": 0, "new_bonds_angstrom": {"O50–H227": 0.98, "O72–H226": 0.97}}, {"eV_higher": 3.63, "net_spin_moment_mu_B": 0, "new_bonds_angstrom": {"Hf14–O171": 2.43, "Hf23–O191": 2.73, "Hf39–O105": 2.68, "Hf40–O209": 2.09, "O50–H227": 0.97, "O161–H226": 0.98}, "broken_bonds_angstrom": {"Hf3–O114": 3.23, "Hf17–O78": 3.24, "Hf28–O89": 2.93, "Hf33–O195": 3.09, "Hf40–O50": 2.95}}]}, "charge +1": {"HSE06": [{"eV_higher": 0.08, "net_spin_moment_mu_B": 1, "new_bonds_angstrom": {"Hf20–H227": 2.37, "Hf24–H227": 2.02, "Hf40–H227": 2.08, "O215–H226": 1.01}, "broken_bonds_angstrom": {"Hf28–O89": 2.88, "Hf35–O43": 2.97}}], "r²SCAN": [{"eV_higher": 0.16, "net_spin_moment_mu_B": 1, "new_bonds_angstrom": {"Hf20–H227": 2.36, "Hf24–H227": 2.02, "Hf40–H227": 2.07, "O215–H226": 1.01}, "broken_bonds_angstrom": {"Hf28–O89": 2.85, "Hf35–O43": 2.98}}, {"eV_higher": 0.26, "net_spin_moment_mu_B": 1, "new_bonds_angstrom": {"Hf23–O71": 2.39, "Hf24–H227": 1.97, "Hf40–H227": 1.93, "O77–H226": 0.98}}, {"eV_higher": 0.31, "net_spin_moment_mu_B": 1, "new_bonds_angstrom": {"Hf6–O180": 2.82, "Hf9–O100": 2.63, "Hf14–O171": 2.48, "Hf20–O80": 2.17, "Hf24–H227": 1.98, "Hf35–O120": 2.4, "Hf39–O105": 2.45, "Hf40–O209": 2.37, "Hf40–H227": 1.98, "O44–Si136": 1.97, "O195–H226": 0.98}, "broken_bonds_angstrom": {"Hf6–O80": 3.24, "Hf9–O204": 3.03, "Hf11–O69": 3.01, "Hf17–O78": 2.88, "Hf28–O89": 3.07, "Hf35–O43": 3.04}}]}, "charge 0": {"HSE06": [{"eV_higher": 0.19, "net_spin_moment_mu_B": 0, "new_bonds_angstrom": {"Hf20–H226": 1.87, "Hf24–H226": 1.88, "Hf24–H227": 2.03, "Hf40–H227": 1.94}}], "r²SCAN": [{"eV_higher": 0.21, "net_spin_moment_mu_B": 0, "new_bonds_angstrom": {"Hf20–H226": 1.87, "Hf24–H226": 1.87, "Hf24–H227": 2.02, "Hf40–H227": 1.94}}, {"eV_higher": 0.69, "net_spin_moment_mu_B": 0, "new_bonds_angstrom": {"Hf8–O71": 2.79, "Hf14–O171": 2.48, "Hf20–H226": 1.93, "Hf24–H226": 1.89, "Hf36–H227": 2.23, "Hf40–O98": 2.23, "Hf40–O164": 2.62, "Hf40–O209": 2.29, "Hf40–H227": 1.87}, "broken_bonds_angstrom": {"Hf6–O98": 2.91, "Hf40–O114": 3.57, "Hf40–O207": 3.65}}, {"eV_higher": 2.72, "net_spin_moment_mu_B": 0, "new_bonds_angstrom": {"Hf24–H227": 1.93, "Hf33–H226": 2.38, "Hf40–H227": 1.89, "O195–H226": 0.99}}, {"eV_higher": 3.14, "net_spin_moment_mu_B": 0, "new_bonds_angstrom": {"Hf14–O171": 2.59, "Hf24–H227": 2.1, "Hf40–O209": 2.33, "Hf40–H227": 1.97, "O44–Si136": 1.94, "O50–H226": 0.97}}]}}, "charges_tried_and_not_held_with_the_passivant": {"HSE06": {"−1": "an electron lay in the stack's own empty states, wholly or in part"}, "r²SCAN": {"−1": "an electron lay in the stack's own empty states, wholly or in part"}}, "run_times": ["r²SCAN relaxation in our DFT code, 74 runs (224 to 226 atoms): 93 to 1,398 s each on 16 vCPUs (AMD EPYC, AMD EPYC 9755, AMD EPYC 9R45, Intel Xeon, Intel Xeon 6975P-C).", "search of the defect's forms with the learned potential PET-MAD, 6 runs (224 to 226 atoms): 139 to 571 s each on 16 vCPUs (AMD EPYC, Intel Xeon).", "r²SCAN single point with a search for lower states in our DFT code, 11 runs (224 to 226 atoms): 203 to 686 s each on 16 vCPUs (AMD EPYC, Intel Xeon).", "r²SCAN rough single points on the proposed forms in our DFT code, 16 runs (224 to 226 atoms): 69 to 283 s each on 16 vCPUs (AMD EPYC).", "relaxations with a learned potential, and not DFT, 23 runs (224 to 226 atoms): 7 to 23 s each on one shared H100.", "HSE06 relaxation in our DFT code, 11 runs (224 to 226 atoms): 474 to 1,350 s each on 16 vCPUs (AMD EPYC, Intel Xeon, Intel Xeon 6975P-C, Intel Xeon Platinum 8488C).", "HSE06 single point with a search for lower states in our DFT code (225 atoms): 48 s on one H200.", "HSE06 relaxation in our DFT code, 7 runs (224 to 226 atoms): 609 to 4,253 s each on 32 vCPUs (AMD EPYC, AMD EPYC 9755, Intel Xeon).", "HSE06 single point with a search for lower states in our DFT code, 8 runs (224 to 226 atoms): 1,057 to 2,502 s each on 32 vCPUs (AMD EPYC, AMD EPYC 9755, Intel Xeon).", "HSE06 relaxation in our DFT code, 3 runs (226 atoms): 22 to 80 s each on one H100.", "r²SCAN relaxation in our DFT code, 11 runs (224 to 226 atoms): 9 to 39 s each on one H100.", "HSE06 single point with a search for lower states in our DFT code, 4 runs (226 atoms): 45 to 61 s each on one H100.", "HISS single point with a search for lower states in our DFT code, 5 runs (224 to 226 atoms): 61 to 74 s each on one H100.", "HISS single point with a search for lower states in our DFT code (225 atoms): 75 s on one H200.", "TASK single point with a search for lower states in our DFT code, 4 runs (224 to 226 atoms): 15 to 24 s each on one H100.", "TASK single point with a search for lower states in our DFT code, 5 runs (225 to 226 atoms): 191 to 502 s each on 16 vCPUs (AMD EPYC, AMD EPYC 9755).", "HISS single point with a search for lower states in our DFT code, 3 runs (226 atoms): 1,013 to 1,265 s each on 32 vCPUs (AMD EPYC, Intel Xeon).", "r²SCAN displacements of hydrogen in our DFT code (226 atoms): 1,262 s on 16 vCPUs (AMD EPYC).", "r²SCAN relaxation in our DFT code, 7 runs (226 atoms): 13 to 29 s each on one H200.", "r²SCAN single point with a search for lower states in our DFT code, 3 runs (226 atoms): 14 to 15 s each on one H200."]}